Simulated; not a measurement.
{"material": "amorphous Sc₀.₇Si₀.₃O₁.₆₅ on Si", "family": "amorphous insulators on silicon, germanium and other cubic channels", "design": {"channel": "Si", "host": "Sc", "guest": "Si", "share": 0.3, "nitrogen": 0}, "what": "one cell of amorphous Sc₀.₇Si₀.₃O₁.₆₅", "formula": "Sc28O66Si12", "method": "Quenched from the melt with the learned potential PET-MAD, which also gave the vibrations, and relaxed with its cell in r²SCAN (our DFT code). The gap with vibrations is from one snapshot, so its difference from the gap at rest is noisy. A gap is at Γ. It passes over one filled level for every 20 anions, and up to as many empty ones that are spread over fewer than ten atoms. Our DFT code is version 0.2.0, and VASP is version 6.6.1, in our patched build r10. PET-MAD gives forces in two ways, as the gradient of its energy and by a quicker direct prediction, which needn't agree with it. This cell was quenched with the gradient, and the glasses in the method's own check against measurements with the direct forces. The optical permittivity is from r²SCAN in VASP.", "check_against_measurements": {"summary": "This method failed its check, against internal photoemission from one group on 12 channels and photoemission from seven groups on silicon. Between channels, a change in the insulator's conduction edge over the channel's valence edge was 0.68 eV off (root mean square), where 0.5 was allowed and predicting no change gives 0.70. A change of insulator was 0.69 eV off for electrons, against 0.64, and 0.87 for holes, against 0.92. Without silica, both were about twice as far off as predicting no change. Against internal photoemission, the conduction edges of insulators other than silica lay 0.5 eV too low on silicon, on average, and 0.5 eV too high on germanium. Barriers for holes were 0.7 eV too high on average, and Al₂O₃'s and HfO₂'s on silicon 0.9 to 2.3 eV too high. Nine of the alloy channels weren't compared, SiGe among them. The channel's gap, which the barrier for electrons subtracts, is unchecked, as are the density, the permittivity and the bonds.", "properties": {}}, "caveats": ["By our own rule, a cell is partly crystallised if its cations' strongest Bragg peak is over half a perfect crystal's. Glassy ones have 0.15 to 0.4 of it, and some lie between.", "The hybrid's gaps of these glasses can miss those of real films by about 2 eV either way. Silica's is 9.9 eV against a measured 8.9 (Afanas'ev and Stesmans, 2000)."], "quench_ps": 14.1, "partly_crystallised": false, "density_g_cm3": 3.207, "optical_permittivity_zz": 3.426, "gap_ev": {"r2scan": 4.606, "hse06": 5.889, "dielectric_dependent_pbe0": 7.094, "dielectric_dependent_pbe0_with_vibrations": 6.688}, "cations": {"Sc": {"anions_around": 5.607, "median_bond_angstrom": 2.106}, "Si": {"anions_around": 4.083, "median_bond_angstrom": 1.634}}, "largest_force_left_ev_angstrom": 0.024, "structure_from_learned_potential": {"lattice_angstrom": [[11.074, 0.0, 0.0], [0.0, 11.074, 0.0], [0.0, 0.0, 11.074]], "sites_fractional": [["O", 0.1281, 0.6872, 0.0432], ["O", 0.9246, 0.4849, 0.7283], ["O", 0.2861, 0.4356, 0.3963], ["O", 0.6385, 0.0614, 0.8667], ["O", 0.7024, 0.5365, 0.6424], ["O", 0.1272, 0.4407, 0.1891], ["Sc", 0.6035, 0.6175, 0.8071], ["Sc", 0.1935, 0.5662, 0.3036], ["Sc", 0.0849, 0.3953, 0.7816], ["Sc", 0.5227, 0.2744, 0.2088], ["Sc", 0.654, 0.8945, 0.7392], ["Sc", 0.0225, 0.5683, 0.571], ["Sc", 0.8614, 0.5196, 0.3405], ["O", 0.4046, 0.3965, 0.1643], ["O", 0.8817, 0.7063, 0.5722], ["O", 0.0499, 0.9009, 0.8141], ["Sc", 0.2547, 0.3604, 0.0608], ["O", 0.8709, 0.4491, 0.5065], ["O", 0.205, 0.2041, 0.1555], ["Sc", 0.6448, 0.2357, 0.7762], ["O", 0.5182, 0.5263, 0.4113], ["O", 0.7863, 0.2564, 0.9039], ["Si", 0.5998, 0.6343, 0.3526], ["Sc", 0.4656, 0.5593, 0.111], ["O", 0.1256, 0.4547, 0.9522], ["O", 0.7933, 0.8911, 0.2988], ["O", 0.2102, 0.9601, 0.9908], ["O", 0.4164, 0.7324, 0.0325], ["O", 0.6571, 0.2589, 0.3411], ["Si", 0.2945, 0.177, 0.8093], ["Si", 0.1945, 0.9283, 0.8505], ["Sc", 0.069, 0.265, 0.2521], ["O", 0.1091, 0.4147, 0.5922], ["Sc", 0.7122, 0.4137, 0.9705], ["O", 0.2927, 0.2084, 0.9488], ["O", 0.8713, 0.1266, 0.3469], ["O", 0.3917, 0.4258, 0.5904], ["O", 0.281, 0.9449, 0.2209], ["Sc", 0.2977, 0.0759, 0.368], ["O", 0.3835, 0.9264, 0.4383], ["O", 0.4366, 0.167, 0.7623], ["O", 0.5065, 0.1861, 0.0415], ["Si", 0.7366, 0.6802, 0.592], ["Sc", 0.7546, 0.6597, 0.0814], ["O", 0.3473, 0.6298, 0.2335], ["Si", 0.9114, 0.9242, 0.8696], ["O", 0.7239, 0.6357, 0.4331], ["Sc", 0.819, 0.9308, 0.1163], ["O", 0.8519, 0.5238, 0.0013], ["O", 0.6384, 0.7918, 0.5703], ["Sc", 0.2371, 0.3098, 0.531], ["O", 0.6739, 0.3465, 0.124], ["O", 0.3559, 0.1521, 0.5359], ["Si", 0.4659, 0.1175, 0.6237], ["O", 0.5315, 0.7639, 0.3483], ["O", 0.7242, 0.0206, 0.485], ["O", 0.6373, 0.5902, 0.2185], ["O", 0.5155, 0.98, 0.6331], ["O", 0.4206, 0.135, 0.2608], ["O", 0.0227, 0.5933, 0.3909], ["Sc", 0.2831, 0.6944, 0.6641], ["O", 0.7332, 0.7225, 0.7427], ["O", 0.2644, 0.8054, 0.8141], ["O", 0.5606, 0.806, 0.8631], ["O", 0.6184, 0.578, 0.9841], ["O", 0.9076, 0.0476, 0.9487], ["Sc", 0.5625, 0.9088, 0.4613], ["Sc", 0.7313, 0.2093, 0.4868], ["Sc", 0.39, 0.4475, 0.7733], ["Si", 0.8167, 0.4381, 0.6407], ["O", 0.2471, 0.2952, 0.7368], ["O", 0.1591, 0.2044, 0.4003], ["Sc", 0.0185, 0.5397, 0.067], ["Si", 0.9184, 0.1987, 0.9457], ["O", 0.6534, 0.8148, 0.0844], ["Sc", 0.9778, 0.8477, 0.6255], ["O", 0.9051, 0.3651, 0.2728], ["Sc", 0.3333, 0.0848, 0.0963], ["O", 0.2205, 0.5574, 0.7619], ["O", 0.7752, 0.2993, 0.6548], ["O", 0.3632, 0.4952, 0.9594], ["Sc", 0.9729, 0.7773, 0.3205], ["Si", 0.8397, 0.9915, 0.3955], ["O", 0.2335, 0.0474, 0.7722], ["Sc", 0.1506, 0.8509, 0.1303], ["O", 0.8429, 0.9339, 0.7401], ["O", 0.442, 0.617, 0.7377], ["O", 0.9411, 0.2264, 0.0887], ["O", 0.8625, 0.8264, 0.9659], ["O", 0.7062, 0.0755, 0.1051], ["O", 0.894, 0.6524, 0.2038], ["O", 0.1546, 0.7582, 0.2972], ["Si", 0.3869, 0.5123, 0.4725], ["O", 0.5862, 0.1973, 0.5986], ["O", 0.5814, 0.3983, 0.8231], ["O", 0.3255, 0.6475, 0.4864], ["Sc", 0.3407, 0.7918, 0.3257], ["Sc", 0.2583, 0.6394, 0.9282], ["Sc", 0.7928, 0.2401, 0.2072], ["O", 0.1115, 0.7341, 0.6086], ["O", 0.4901, 0.9656, 0.0284], ["O", 0.0172, 0.2423, 0.8508], ["Si", 0.5939, 0.0757, 0.0072], ["O", 0.9551, 0.9235, 0.461], ["O", 0.9903, 0.8999, 0.1811], ["Si", 0.5278, 0.8226, 0.0048]]}, "structure_after_r2scan": {"lattice_angstrom": [[11.032, 0.092, -0.187], [0.092, 11.014, -0.109], [-0.187, -0.109, 11.306]], "sites_fractional": [["O", 0.1155, 0.6977, 0.0317], ["O", 0.9266, 0.4782, 0.731], ["O", 0.2901, 0.4226, 0.3943], ["O", 0.64, 0.0611, 0.8681], ["O", 0.7024, 0.531, 0.648], ["O", 0.1299, 0.4559, 0.1847], ["Sc", 0.596, 0.6143, 0.8194], ["Sc", 0.2008, 0.5739, 0.3163], ["Sc", 0.0833, 0.3882, 0.7764], ["Sc", 0.5268, 0.2801, 0.2065], ["Sc", 0.6438, 0.8875, 0.7534], ["Sc", 0.0309, 0.5692, 0.5823], ["Sc", 0.871, 0.5226, 0.3522], ["O", 0.406, 0.3991, 0.1505], ["O", 0.8802, 0.6993, 0.6005], ["O", 0.0484, 0.9136, 0.8029], ["Sc", 0.2526, 0.3695, 0.0527], ["O", 0.8753, 0.4528, 0.5122], ["O", 0.2073, 0.2185, 0.1407], ["Sc", 0.6492, 0.2355, 0.7721], ["O", 0.5197, 0.5204, 0.425], ["O", 0.7876, 0.2614, 0.9015], ["Si", 0.6011, 0.6238, 0.3655], ["Sc", 0.4585, 0.5646, 0.1097], ["O", 0.1192, 0.4688, 0.944], ["O", 0.7999, 0.8826, 0.2833], ["O", 0.208, 0.9668, 0.9825], ["O", 0.4345, 0.7596, 0.0883], ["O", 0.6575, 0.2627, 0.3429], ["Si", 0.2987, 0.1763, 0.8061], ["Si", 0.1943, 0.9297, 0.8454], ["Sc", 0.0796, 0.2809, 0.2433], ["O", 0.1026, 0.4015, 0.587], ["Sc", 0.7054, 0.4098, 0.9793], ["O", 0.2989, 0.215, 0.9416], ["O", 0.8576, 0.1188, 0.3569], ["O", 0.3935, 0.4108, 0.5917], ["O", 0.2792, 0.9588, 0.2034], ["Sc", 0.3034, 0.0775, 0.3543], ["O", 0.3846, 0.9225, 0.4127], ["O", 0.4392, 0.1694, 0.7583], ["O", 0.5167, 0.1992, 0.036], ["Si", 0.7345, 0.6744, 0.6093], ["Sc", 0.7444, 0.6485, 0.1064], ["O", 0.3528, 0.6195, 0.2433], ["Si", 0.9124, 0.9332, 0.8629], ["O", 0.7276, 0.6321, 0.4445], ["Sc", 0.8282, 0.9311, 0.1062], ["O", 0.8425, 0.5232, 0.0119], ["O", 0.6326, 0.7829, 0.5848], ["Sc", 0.2339, 0.302, 0.5256], ["O", 0.6828, 0.3476, 0.1325], ["O", 0.3548, 0.1434, 0.5327], ["Si", 0.4632, 0.1099, 0.6249], ["O", 0.5356, 0.7556, 0.3544], ["O", 0.7086, 0.0038, 0.4697], ["O", 0.6356, 0.58, 0.2324], ["O", 0.5022, 0.968, 0.6389], ["O", 0.4222, 0.143, 0.2495], ["O", 0.0289, 0.605, 0.4033], ["Sc", 0.2827, 0.6959, 0.6599], ["O", 0.7235, 0.7175, 0.7595], ["O", 0.2574, 0.7994, 0.8164], ["O", 0.5446, 0.7999, 0.878], ["O", 0.6087, 0.5758, 0.9956], ["O", 0.9107, 0.056, 0.9442], ["Sc", 0.5538, 0.8966, 0.4716], ["Sc", 0.7249, 0.1977, 0.4838], ["Sc", 0.3906, 0.4419, 0.7687], ["Si", 0.8191, 0.4342, 0.6394], ["O", 0.2456, 0.2916, 0.7332], ["O", 0.1627, 0.202, 0.3853], ["Sc", 0.0132, 0.5521, 0.0699], ["Si", 0.9212, 0.2056, 0.9495], ["O", 0.6719, 0.8167, 0.0797], ["Sc", 0.9714, 0.8502, 0.6251], ["O", 0.9138, 0.3646, 0.2843], ["Sc", 0.3344, 0.0939, 0.0883], ["O", 0.2034, 0.5552, 0.7407], ["O", 0.7745, 0.2955, 0.6481], ["O", 0.3549, 0.5124, 0.9531], ["Sc", 0.9859, 0.783, 0.3142], ["Si", 0.8279, 0.9793, 0.3887], ["O", 0.2421, 0.0439, 0.7697], ["Sc", 0.1455, 0.8606, 0.1169], ["O", 0.8323, 0.9351, 0.7392], ["O", 0.4377, 0.61, 0.7344], ["O", 0.9415, 0.2349, 0.091], ["O", 0.8777, 0.8353, 0.9576], ["O", 0.7166, 0.0811, 0.1025], ["O", 0.9025, 0.6494, 0.2082], ["O", 0.165, 0.7607, 0.2776], ["Si", 0.3877, 0.4988, 0.4782], ["O", 0.5887, 0.1786, 0.6009], ["O", 0.5779, 0.3981, 0.8233], ["O", 0.3146, 0.6283, 0.4944], ["Sc", 0.3625, 0.8006, 0.2749], ["Sc", 0.2201, 0.6258, 0.9081], ["Sc", 0.7997, 0.2397, 0.2168], ["O", 0.1115, 0.7439, 0.6076], ["O", 0.5012, 0.9766, 0.0329], ["O", 0.0218, 0.2459, 0.8608], ["Si", 0.6018, 0.0848, 0.006], ["O", 0.9438, 0.9124, 0.4593], ["O", 0.9951, 0.9121, 0.1817], ["Si", 0.5358, 0.8312, 0.0186]]}, "run_times": ["r²SCAN and HSE06 on the channel's crystal in our DFT code (8 atoms): 26 s on 16 vCPUs (Intel Xeon).", "melt and quench of the insulator on the channel with PET-MAD, 10 runs (226 atoms): 924 to 1,342 s each on 16 vCPUs (AMD EPYC).", "r²SCAN relaxation of the stack in our DFT code, 10 runs (226 atoms): 119 to 184 s each on 16 vCPUs (AMD EPYC, Intel Xeon).", "melt, quench and vibrations of the glass with PET-MAD, on its energy's gradient, 6 runs (106 atoms): 4,862 to 5,026 s each on 4 vCPUs (AMD EPYC).", "r²SCAN relaxation of the glass in our DFT code, 6 runs (106 atoms): 108 to 220 s each on 16 vCPUs (AMD EPYC, Intel Xeon).", "levels of the glass in our DFT code, once with HSE06 and twice with dielectric-dependent PBE0, 6 runs (106 atoms): 182 to 493 s each on 16 vCPUs (AMD EPYC, Intel Xeon)."]}